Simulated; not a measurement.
{"subject": "Diffusion of one Zn adatom on bare monoclinic HfO₂(-111)", "series": ["Adatoms on bare monoclinic HfO₂(-111), in which the adatom changes", "Zn adatoms on bare faces of compounds and semiconductors, in which the substrate changes"], "substrate": "The cell has Hf₃₆O₇₂ and one adatom, in 11.87 × 12.09 Å at 114°, and is 24.3 Å high. The slab was cut from the bulk crystal, with 3 trilayers, of which the lowest is held. Its back is bare. Its lattice constants are r²SCAN+rVV10's. The clean slab was relaxed in each semilocal method, also from one random shake, which found nothing lower by over 0.02 eV.", "method": {"r²SCAN+rVV10": "Plane-wave PAW in the DFT code, with a cutoff of 570 eV (the middle of a smooth one), 2 × 2 k-points centred on Γ, Gaussian smearing of 0.01 eV extrapolated to zero, and a dipole correction. Spin is collinear, with a free moment. Each site and saddle is converged to 0.03 eV/Å on DFT's own forces, and each saddle's DFT curvature along its path is negative or nearly zero, unless a doubt says otherwise. Forces had an SCF tolerance of 1e-6 eV an atom, which is looser than the default. Each energy had the default, and the program's search for lower electronic states.", "rev-vdW-DF2": "Converged in the same way in the same cell, with a cutoff of 510 eV. r²SCAN+rVV10's points didn't give its barriers, so it had a search of its own, from those paths.", "PBEsol": "Converged in the same way in the same cell, with a cutoff of 510 eV. r²SCAN+rVV10's points didn't give its barriers, so it had a search of its own, from those paths.", "HSE06+D3(BJ)": "Single points on r²SCAN+rVV10's structures, at 510 eV, with the search for lower electronic states. D3 has its published weights, under which its coefficients can jump along a path, so the barriers are HSE06's without it. Only each route's highest saddle was repeated.", "search": "The learned potential PET-MAD-S v1.6.0, corrected to this case's 95 r²SCAN+rVV10 points, proposed the structures. From 31 unlike places it found 4 sites and traced 10 paths between sites. Exchange with the surface's atoms isn't covered. Every energy here is DFT's, but which sites a saddle joins, and the stability of each point in other directions, rest on that corrected potential. One more round let routes stop at minima beneath the surface that lie above the lowest site, and gave no clearly lower route on the corrected potential.", "left_out": "The energies have no zero-point or thermal part, and no spin–orbit coupling. The cell is neutral, and the surface has no defects but those named."}, "known_errors": ["Against 87 measured barriers on flat faces, mostly of metals, r²SCAN+rVV10's median error is 26% (0.08 eV), more often too high than too low, which misses our mark of 20%. Between cases that share an adatom or a substrate and differ by over 0.1 eV, it has the right order in 169 of 186 pairs, with a mean error of 47% of the mean difference. The measurements have errors too, and those of different laboratories sometimes differ severalfold. Only 9 of them aren't on metals (Ge(001), Si(001), TiO2(110), graphene), and there the median error is 31% (0.09 eV), or 26% in PBEsol.", "Against 26 measured adsorption energies of metal atoms, nearly all on metals, r²SCAN+rVV10's median error is 26% (0.53 eV; always guessing the measured median gives 15%), and it binds too strongly in 21. That misses our mark of 10%.", "A harder search from other starts, begun on another potential, was made for 19 random cases of this sort (4 slower ones, on the less symmetric faces above all, had not ended, and may do worse). It changed 1 of 18 barriers by over 0.03 eV (+0.12 eV), and 3 more had a value in only one of the searches. Rearranged structures are only met by chance, and it met one over 0.1 eV below the usual search's lowest in 4 of those cases. In one its lowest site was 0.1 eV (3%) lower.", "Thicker or wider slabs of this sort weren't tried with an adatom."], "meanings": "An adsorption energy is from the clean slab and the free atom, and is negative where the atom binds. A barrier for hopping is the highest saddle on the lowest route that was found from the adatom's lowest site to a copy of it, less that site's energy. A structure counts as rearranged, and not as a site, if an atom of the slab has left its place, or if the adatom lies over 2 Å below where it would touch the slab from above (by covalent radii).", "doubts": ["Some of these results are doubtful; see the notes after them."], "energies_eV": {"barrier for hopping, in the easiest direction": {"r²SCAN+rVV10": 0.317, "rev-vdW-DF2": 0.095, "PBEsol": 0.269, "HSE06": 0.097}, "barrier for hopping, in any other direction": {"r²SCAN+rVV10": 0.33, "rev-vdW-DF2": 0.133, "PBEsol": 0.274, "HSE06": 0.107}, "adsorption energy": {"r²SCAN+rVV10": -0.536, "rev-vdW-DF2": -0.263, "PBEsol": -0.375, "HSE06+D3(BJ)": -0.453}}, "agreement_between_methods": ["The barrier for hopping spans 0.222 eV among these 4 methods, or 114% of their mean size.", "The adsorption energy spans 0.273 eV among these 4 methods, or 67% of their mean size.", "They agree on the sign of each energy that more than one of them gives."], "rates_per_second": {"about": "At 25, 100, 250 and 400 °C, for crossing one copy of that saddle from the site that its barrier counts from, by transition-state theory with no tunnelling or recrossing. Every method takes r²SCAN+rVV10's prefactors, which treat the adatom alone, on a held slab, as a quantum harmonic oscillator. The prefactors haven't been checked against measurements, and an error of 0.1 eV in a barrier changes a rate 49-fold at 25 °C and 5.6-fold at 400 °C.", "hopping, in the easiest direction": {"prefactor": "2.8e13, 2.8e13, 2.8e13, 2.8e13 (from vibrations of 2.0, 2.9 and 3.8 THz at the site, and 0.5 and 1.4 THz across the saddle)", "note": "The barrier is under 3 kT from 100 °C in rev-vdW-DF2, and from 250 °C in HSE06. The motion is then no longer by separate hops, and the rate is only a scale.", "r²SCAN+rVV10": "1.2e8, 1.5e9, 2.4e10, 1.2e11", "rev-vdW-DF2": "7.0e11, 1.5e12, 3.4e12, 5.4e12", "PBEsol": "8.0e8, 6.5e9, 7.1e10, 2.7e11", "HSE06": "6.5e11, 1.4e12, 3.2e12, 5.2e12", "fastest_over_slowest": "5.7e3, 1.0e3, 1.4e2, 46"}, "hopping, in any other direction": {"prefactor": "2.5e13, 2.5e13, 2.5e13, 2.5e13 (from vibrations of 2.0, 2.9 and 3.8 THz at the site, and 0.6 and 1.4 THz across the saddle)", "note": "The barrier is under 3 kT from 250 °C in rev-vdW-DF2 and HSE06. The motion is then no longer by separate hops, and the rate is only a scale.", "r²SCAN+rVV10": "6.6e7, 8.7e8, 1.6e10, 8.3e10", "rev-vdW-DF2": "1.4e11, 4.0e11, 1.3e12, 2.5e12", "PBEsol": "5.9e8, 4.9e9, 5.7e10, 2.2e11", "HSE06": "3.9e11, 8.9e11, 2.3e12, 3.9e12", "fastest_over_slowest": "5.9e3, 1.0e3, 1.4e2, 47"}}, "routes_in_r²SCAN+rVV10": {"barrier for hopping, in the easiest direction": "On the corrected potential the route has 3 moves, of 3.3, 2.4 and 3.7 Å, and advances by (6.3, 3.7) Å.", "barrier for hopping, in any other direction": "On the corrected potential the route has 3 moves, of 3.3, 2.0 and 3.9 Å, and advances by (0.7, 7.3) Å."}, "sites_and_saddles_in_r²SCAN+rVV10": {"lowest site": {"nearest_neighbours_A": "1 O at 2.11, 1 O at 2.82, 1 Hf at 2.93, 1 O at 3.20, 1 O at 3.30, 1 Hf at 3.41, 1 O at 3.43, 1 Hf at 3.50", "height_over_the_clean_slab's_outermost_atom_A": 1.07, "most_displaced_atom_of_the_slab": "O, by 0.25 Å", "adatom's_Bader_charge_e": 0.1, "adatom's_Hirshfeld_moment_muB": 0.0, "highest_filled_and_lowest_empty_level_at_the_sampled_k_points_from_the_vacuum_eV": {"r²SCAN+rVV10": [-5.26, -2.43], "HSE06+D3(BJ)": [-5.4, -1.95]}, "atoms_around_the_adatom_A": "Zn 0.00 0.00 0.00; O -1.07 -1.49 -1.04; O -1.40 0.94 -2.25; Hf 0.60 1.51 -2.44; O 1.00 -0.48 -3.01; O 2.57 1.11 -1.74; Hf -2.65 -0.69 -2.03; O 1.84 -2.47 -1.51; Hf 0.01 -2.41 -2.54; Hf 3.05 -0.93 -2.24; O -0.55 3.28 -2.14"}, "saddle of the hop in the easiest direction": {"energy_over_the_lowest_site_eV": 0.317, "nearest_neighbours_A": "1 O at 2.72, 1 O at 3.30, 1 Hf at 3.36", "height_over_the_clean_slab's_outermost_atom_A": 2.17, "most_displaced_atom_of_the_slab": "O, by 0.04 Å", "adatom's_Bader_charge_e": 0.03, "adatom's_Hirshfeld_moment_muB": 0.0, "highest_filled_and_lowest_empty_level_at_the_sampled_k_points_from_the_vacuum_eV": {"r²SCAN+rVV10": [-5.81, -2.51], "HSE06+D3(BJ)": [-5.91, -2.05]}, "adatom's_rough_share_of_the_motion_along_the_path": 0.99, "atoms_around_the_adatom_A": "Zn 0.00 0.00 0.00; O 0.39 -1.59 -2.17; O 0.14 0.95 -3.15; Hf -1.15 -0.72 -3.07; O -2.29 1.17 -2.63; Hf 2.06 1.49 -3.62; O -2.34 -2.59 -2.72; Hf -1.09 2.71 -3.33"}, "saddle of the hop in another direction": {"energy_over_the_lowest_site_eV": 0.33, "nearest_neighbours_A": "1 O at 2.66, 1 O at 3.12, 1 Hf at 3.45", "height_over_the_clean_slab's_outermost_atom_A": 2.21, "most_displaced_atom_of_the_slab": "O, by 0.03 Å", "adatom's_Bader_charge_e": 0.03, "adatom's_Hirshfeld_moment_muB": 0.0, "highest_filled_and_lowest_empty_level_at_the_sampled_k_points_from_the_vacuum_eV": {"r²SCAN+rVV10": [-5.64, -2.63], "HSE06+D3(BJ)": [-5.75, -2.17]}, "adatom's_rough_share_of_the_motion_along_the_path": 0.99, "atoms_around_the_adatom_A": "Zn 0.00 0.00 0.00; O 1.36 0.61 -2.20; O -1.37 -0.41 -2.78; Hf -0.17 1.48 -3.11; O 1.24 -1.89 -3.34; Hf -0.78 -2.46 -3.36"}}, "in_the_other_searches": {"rev-vdW-DF2": {"lowest site": {"nearest_neighbours_A": "1 O at 3.16, 1 Hf at 3.18", "size_of_the_adatom's_moment_muB": 0.0}, "saddle of the easiest hop": {"nearest_neighbours_A": "1 O at 3.21, 1 O at 3.38, 1 O at 3.57, 1 Hf at 3.63, 1 O at 4.17", "size_of_the_adatom's_moment_muB": 0.0}}, "PBEsol": {"lowest site": {"nearest_neighbours_A": "1 O at 2.15, 1 O at 2.81, 1 Hf at 2.92, 1 O at 3.18, 1 O at 3.25, 1 O at 3.42, 1 Hf at 3.44, 1 Hf at 3.50", "size_of_the_adatom's_moment_muB": 0.0}, "saddle of the easiest hop": {"nearest_neighbours_A": "1 O at 2.96, 1 O at 3.17, 1 Hf at 3.53, 1 O at 3.66", "size_of_the_adatom's_moment_muB": 0.0}}}, "clean_surface": {"band_edges_on_a_Γ_centred_2x2_mesh_from_the_vacuum_eV": {"r²SCAN+rVV10": [-6.84, -2.36], "HSE06+D3(BJ)": [-7.53, -1.91]}, "the_same_at_the_k_points_of_the_adatom's_runs,_which_can_miss_the_edges": {"r²SCAN+rVV10": [-6.84, -2.36], "HSE06+D3(BJ)": [-7.53, -1.91]}}, "free_atom": {"moment_muB": {"r²SCAN+rVV10": 0.0, "rev-vdW-DF2": 0.0, "PBEsol": 0.0, "HSE06+D3(BJ)": 0.0}}, "notes_on_the_results": {"doubts": ["The search in rev-vdW-DF2 ended with a site or path that DFT hadn't converged and that might change a barrier.", "In rev-vdW-DF2 the routes are those of an earlier round of the search. The last round's corrected potential lost one of them, or put its site or top at a point that DFT hadn't converged, within 0.1 eV.", "The separate search in rev-vdW-DF2 gave a lower barrier for hopping in the easiest direction. Its saddle isn't quite r²SCAN+rVV10's, so the difference may be a missed path's, and not the functional's.", "The separate search in rev-vdW-DF2 gave a lower barrier for hopping in any other direction. Its saddle isn't quite r²SCAN+rVV10's, so the difference may be a missed path's, and not the functional's."]}, "run_times": ["r²SCAN+rVV10 relaxation of a clean slab (108 atoms): 314 s on 16 vCPUs (AMD EPYC).", "search for sites and paths on the learned potential PET-MAD-S v1.6.0 (109 atoms): 887 s on 16 vCPUs (Intel Xeon).", "r²SCAN+rVV10 single points that steer the search in the DFT code, 31 runs (109 atoms): 134 to 698 s each on 16 vCPUs (AMD EPYC, AMD EPYC 9755, Intel Xeon, Intel Xeon 6975P-C, Intel Xeon Platinum 8124M).", "search for sites and paths on the learned potential PET-MAD-S v1.6.0, corrected to the DFT points so far, 22 runs (109 atoms): 779 to 3,853 s each on 16 vCPUs (AMD EPYC, Intel Xeon).", "r²SCAN+rVV10 points that settle a minimum, and its search for lower states, in the DFT code (109 atoms): 709 s on 16 vCPUs (AMD EPYC).", "r²SCAN+rVV10 points that settle a saddle, and its search for lower states, in the DFT code, 5 runs (109 atoms): 637 to 4,119 s each on 16 vCPUs (AMD EPYC).", "r²SCAN+rVV10 single point of a clean slab, with the search for lower states, in the DFT code (108 atoms): 227 s on 16 vCPUs (AMD EPYC).", "r²SCAN+rVV10 states of a free atom in the DFT code (1 atoms): 24 s on 8 vCPUs (AMD EPYC).", "r²SCAN+rVV10 single point of a clean slab, for its band edges, in the DFT code (108 atoms): 9 s on one H200.", "r²SCAN+rVV10 single points for the adatom's vibrations in the DFT code, 3 runs (109 atoms): 244 to 402 s each on 16 vCPUs (Intel Xeon).", "rev-vdW-DF2 relaxation of a clean slab, 2 runs (108 atoms): 100 to 185 s each on 16 vCPUs (AMD EPYC, Intel Xeon 6975P-C).", "rev-vdW-DF2 single point of a clean slab, with the search for lower states, in the DFT code (108 atoms): 292 s on 16 vCPUs (Intel Xeon).", "rev-vdW-DF2 states of a free atom in the DFT code (1 atoms): 20 s on 8 vCPUs (AMD EPYC).", "rev-vdW-DF2 points that settle a minimum, and its search for lower states, in the DFT code, 4 runs (109 atoms): 28 to 51 s each on one H100.", "rev-vdW-DF2 points that settle a saddle, and its search for lower states, in the DFT code, 15 runs (109 atoms): 37 to 110 s each on one H100.", "rev-vdW-DF2 single points that steer the search in the DFT code, 23 runs (109 atoms): 11 to 22 s each on one H100.", "PBEsol relaxation of a clean slab, 2 runs (108 atoms): 100 to 491 s each on 16 vCPUs (Intel Xeon, Intel Xeon 6975P-C).", "PBEsol single point of a clean slab, with the search for lower states, in the DFT code (108 atoms): 836 s on 16 vCPUs (Intel Xeon).", "PBEsol states of a free atom in the DFT code (1 atoms): 13 s on 8 vCPUs (AMD EPYC).", "PBEsol points that settle a minimum, and its search for lower states, in the DFT code, 3 runs (109 atoms): 31 to 45 s each on one H100.", "PBEsol points that settle a saddle, and its search for lower states, in the DFT code, 8 runs (109 atoms): 42 to 90 s each on one H100.", "PBEsol single points that steer the search in the DFT code, 22 runs (109 atoms): 10 to 23 s each on one H100.", "HSE06+D3(BJ) single point of a clean slab, with the search for lower states, in the DFT code (108 atoms): 1,748 s on 32 vCPUs (AMD EPYC).", "HSE06+D3(BJ) states of a free atom in the DFT code (1 atoms): 50 s on 8 vCPUs (AMD EPYC).", "HSE06+D3(BJ) single point of a clean slab, for its band edges, in the DFT code (108 atoms): 179 s on 32 vCPUs (AMD EPYC).", "HSE06+D3(BJ) single points, with the search for lower states, in the DFT code (109 atoms): 178 s on one H100."]}